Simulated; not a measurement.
{"formula": "Ni2TiAl", "space_group": "Fm-3m", "property": "relaxed structure and ground state", "method": {"name": "AM05", "program": "VASP 6.6.1", "in_general": "The crystal is relaxed with density functional theory in VASP, a plane-wave PAW code, using AM05, a GGA functional, with spin. DFT starts from a learned potential's guess (PET-MAD or PET-OMat) where that lies near the starting structure, and from the starting structure too where the guess goes far. A few collinear magnetic orders are tried wherever a moment survives, and the relaxation keeps the starting symmetry unless such an order lowers it. All this is at 0 K, for perfectly ordered crystals, without zero-point energy, spin–orbit coupling, a Hubbard U or long-range dispersion forces. VASP gives the energies, forces and stresses, and our own optimiser moves the atoms and the cell, with the stress corrected for the finite cutoff."}, "structure": {"cell": {"a": 5.825}, "sites": [["Ni", "8c", 0.25, 0.25, 0.25], ["Ti", "4a", 0, 0, 0], ["Al", "4b", 0.5, 0.5, 0.5]], "relaxed_in": "AM05", "starting_structure": "a calculated one from the Materials Project", "before_relaxation": {"space_group": "Fm-3m", "cell": {"a": 5.845}, "sites": [["Ni", "8c", 0.25, 0.25, 0.25], ["Ti", "4a", 0, 0, 0], ["Al", "4b", 0.5, 0.5, 0.5]]}}, "values": {"volume_Å3_per_atom": 12.36, "density_g_per_cm3": 6.46, "formation_energy_eV_per_atom": -0.634, "band_gap_eV": 0.0, "magnetic_order": "none"}, "notes_on_the_results": {"notes": ["Relaxed Ni₂TiAl: space group Fm-3m, 4 atoms in the primitive cell, 12.36 Å³ per atom, 6.46 g/cm³", "Neighbours: Ni has 4 Ti at 2.52 Å, 4 Al at 2.52 Å and 6 Ni at 2.91 Å. Ti has 8 Ni at 2.52 Å and 6 Al at 2.91 Å. Al has 8 Ni at 2.52 Å and 6 Ti at 2.91 Å.", "Formation energy: −0.634 eV per atom, from ferromagnetic fcc Ni (space group Fm-3m), ω-Ti (space group P6/mmm; AM05 puts this form 16 meV per atom lower than hcp Ti) and fcc Al (space group Fm-3m).", "Magnetism: no moments. No lower state came from starting with parallel or opposed spins.", "Band gap (AM05): none, so it is a metal. The density of states at the Fermi level, averaged over about 0.1 eV, is 0.88 per eV per atom."]}, "run_times": {"this_calculation": ["VASP, AM05 single point, 8 runs (light settings): from 18 s (4 atoms, 8×8×8 k-mesh) to 1.7 min (4 atoms, 8×8×8 k-mesh, spin-polarised) on 16 vCPUs, summing to 6.6 min.", "The learned potential PET-OMat, finite-difference Hessian to precondition DFT's relaxation, 2 runs (4 atoms): 9 to 13 s each on 4 vCPUs (Intel Xeon).", "VASP, AM05 relaxation, 2 runs (4 atoms): 52 s (7×7×7 k-mesh, 3 steps) and 1.9 min (13×13×13 k-mesh, 6 steps) on 16 vCPUs (AMD EPYC).", "VASP, AM05 single point with band energies (4 atoms, 1,024 k-points, bands at 96 k-points): 40 s on 16 vCPUs (AMD EPYC).", "Together these used 2.7 vCPU-hours."]}}